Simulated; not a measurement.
{"formula": "Ba3Ti3O6(BO3)2", "space_group": "P-62m", "property": "second-order optical susceptibility", "method": {"name": "r²SCAN perturbation theory to third order, for the electrons at low frequency with the ions held", "program": "The DFT code, with our own scripts for the figures over directions", "known_error": "In our tests on 17 crystals with gaps over 1.5 eV in r²SCAN, a main entry was typically 15% from the one measured with infrared light and at worst 3 times it, in NaNO₂, and small entries were far rougher."}, "notes": ["The response has local fields but no excitons, and keeps r²SCAN's own gap, which is about 2.6 eV on its k-mesh, though a mesh can miss the band edges.", "d is half of χ⁽²⁾, in Voigt's notation with x along a and z along c. Symmetry, and Kleinman's at low frequency, gives the entries that aren't listed, and all change sign in the inverted crystal.", "A powder's d is Kurtz and Perry's root mean square over orientations, which ignores phase matching. The largest d is a size, without its sign.", "Miller's ratio is the powder's d over the cube of the mean linear susceptibility.", "The remaining notes are on the crystal's structure and ground state.", "The gap in r²SCAN is typically 20 to 30% too narrow, by our tests."], "caution": "Some of these results are doubtful; see the notes after them.", "structure": {"cell": {"a": 8.8, "c": 3.814}, "sites": [["Ba", "3f", 0.4041, 0, 0], ["Ti", "3g", 0.7657, 0, 0.5], ["B", "2d", "1/3", "2/3", 0.5], ["O", "3f", 0.7363, 0, 0], ["O", "3g", 0.1855, 0, 0.5], ["O", "6k", 0.1858, 0.6813, 0.5]], "relaxed_in": "r²SCAN", "starting_structure": "a measured one from the Crystallography Open Database"}, "values": {"powder_d_pm_per_V": 1.46, "largest_d_with_pump_and_harmonic_polarised_alike_pm_per_V": 2.12, "light_polarised_for_that_d": "along a", "d_pm_per_V": {"d11": -2.12}, "refractive_indices_for_light_polarised": {"across c": 2.082, "along c": 2.259}, "miller_ratio_pm_per_V": 0.032}, "ground_state": {"method": "r²SCAN", "program": "dft", "energy_above_hull_meV_per_atom": 14, "magnetic_order": "none"}, "notes_on_the_results": {"notes": ["A vibration at Γ is imaginary, at 157i cm⁻¹, so in r²SCAN the crystal would distort, unless zero-point motion or heat holds it. The values are for the structure as it stands."]}, "run_times": {"this_property": ["r²SCAN DFPT Raman tensors and χ⁽²⁾ with their ground state (20 atoms, 54 k-points, further k-points of its own for the field's response): 90 s on 16 vCPUs (AMD EPYC)."]}}